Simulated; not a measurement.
{"formula": "Co2Rh2Ir3", "space_group": "C2/m", "property": "orbital make-up of the electronic states", "method": {"name": "r²SCAN, with Löwdin's projections of the states", "program": "our DFT code", "known_error": "In our tests on 61 crystals, our DFT code and VASP agreed within 0.05 eV on a centre and 1 point on a share nine times in ten, but another choice of orbitals often changes a share by 10 to 60% of itself, and typically moves a centre by 0.1 eV, or by 0.3 for an early metal's d and 0.7 for a metal's p."}, "notes": ["Our DFT code projects the states on free atoms' orbitals, made orthogonal by Löwdin's method, and our own script averages over energy, so counts and shares are approximate.", "A shell's centre is the mean energy of the middle 80% of its filled states, over all its element's atoms, and its marks are the means around their 10% and 90% points. Its count includes its share of the bonds, so a formally empty shell has one too.", "Energies are from the Fermi level, and states are counted down to −12 eV. A shell may have gaps between its marks, so its centre is a mean and needn't be a level. Weight in a distant band can pull a mark far out, and the centre too.", "Densities of states are of both spins, and are converged to about 5%, except beside narrow peaks and in dips. Those at the Fermi level are averaged over about 0.1 eV, so beside a steep edge they take in its tail.", "The rest of the states lies in shells that aren't named, such as most elements' outer s, or in no orbital, as between the atoms. Most metals' empty p shells aren't projected on, so their neighbours' counts and shares take in part of that weight.", "These states are calculated without spin–orbit coupling, which would split Ir 5d.", "The remaining notes are on the crystal's structure and ground state.", "r²SCAN puts the magnetic metals Cr, Fe and Co too low in energy beside many of their compounds, so one that has been made can seem unstable, most of all where that element is among its competing phases.", "r²SCAN can give a metal moments that are too large, or that the real one lacks, and can choose the wrong order."], "structure": {"cell": {"a": 8.801, "b": 2.677, "c": 7.892, "beta": 95.69}, "sites": [["Co", "4i", 0.4309, 0, 0.716], ["Rh", "4i", 0.2855, 0, 0.1456], ["Ir", "2a", 0, 0, 0], ["Ir", "4i", 0.1411, 0, 0.5665]], "relaxed_in": "r²SCAN", "starting_structure": "a calculated one from the Alexandria database"}, "values": {"filled_shells": {"Co 3d": {"electrons_per_atom": 7.7, "centre_eV": -2.62, "lower_mark_eV": -5.1, "upper_mark_eV": -0.6}, "Rh 4d": {"electrons_per_atom": 8.2, "centre_eV": -3.33, "lower_mark_eV": -6.0, "upper_mark_eV": -0.9}, "Ir 5d": {"electrons_per_atom": 7.9, "centre_eV": -3.8, "lower_mark_eV": -6.4, "upper_mark_eV": -0.9}}, "states_at_the_fermi_level_per_eV_per_atom": 1.0, "mean_states_per_eV_per_atom_in_ranges_from_the_fermi_level": {"−1.5 to 0 eV": 1.16, "−0.3 to 0 eV": 1.0, "0 to 0.3 eV": 1.13, "0 to 1.5 eV": 1.1}, "shares_at_the_fermi_level_percent": {"Ir 5d": 38, "Co 3d": 33, "Rh 4d": 24, "the rest": 5}, "states_at_the_fermi_level_per_eV_per_atom_of_its_element": {"Co 3d": 1.15, "Rh 4d": 0.86, "Ir 5d": 0.88}}, "ground_state": {"method": "r²SCAN", "program": "our DFT code", "energy_above_hull_meV_per_atom": 49, "magnetic_order": "antiferromagnetic"}, "notes_on_the_results": {"notes": ["Within 1.5 eV of the Fermi level the density of states, per eV and atom and averaged over about 0.1 eV, is highest (1.38) at −1.45 eV. Within 1.5 eV of the Fermi level it is lowest (0.49) at the upper end of that range."]}, "run_times": {"this_property": ["Our DFT code, r²SCAN single point with density of states (14 atoms, 588 k-points, 3,380-point k-mesh for the density of states, spin-polarised): 3.0 min on 16 vCPUs (AMD EPYC)."]}}